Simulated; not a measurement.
{"formula": "La12MgNi6", "space_group": "Im-3", "property": "electric field gradients and quadrupole couplings", "method": {"name": "r²SCAN", "program": "our DFT code", "known_error": "In our tests on 74 crystals, 83 quadrupole couplings of various elements lay typically 10% from the measured ones, and within 25% four times in five, though small ones can be far off."}, "notes": ["The gradients are for atoms at rest. Vzz is the tensor's principal value of largest size. A coupling is the size of eQVzz/h, for the isotope's tabulated quadrupole moment Q (Stone, IAEA, INDC(NDS)-0833, 2021).", "The gradient at Ni is less sure than the known error says. In our repeats of gradients over 0.3 × 10²¹ V/m² that passed our other checks, our DFT code's and VASP's sizes differed by over a quarter at 17 of 48 sites of Ni and 12 of 44 of Ir, against 4% of all others."], "caution": "Some of these results are doubtful; see the notes after them.", "structure": {"cell": {"a": 10.255}, "sites": [["La", "24g", 0, 0.1839, 0.3131], ["Mg", "2a", 0, 0, 0], ["Ni", "12e", 0.1249, 0, 0.5]], "relaxed_in": "r²SCAN", "starting_structure": "a calculated one from the Alexandria database"}, "values": {"sites": {"La": {"Vzz_1e21_V_per_m2": -6.61, "asymmetry": 0.26, "Vzz_axis": "at 82° to its shortest bond (to Ni)", "isotope": "139La", "quadrupole_coupling_size_MHz": 32.9, "highest_NQR_line_MHz": 7.01}, "Mg": {"Vzz_1e21_V_per_m2": 0.0}, "Ni": {"Vzz_1e21_V_per_m2": 6.71, "asymmetry": 0.49, "isotope": "61Ni", "quadrupole_coupling_size_MHz": 26.3, "highest_NQR_line_MHz": 13.7}}}, "ground_state": {"method": "r²SCAN", "program": "our DFT code", "energy_above_hull_meV_per_atom": 0, "magnetic_order": "none"}, "notes_on_the_results": {"notes": ["At Ni, a coarser mesh of k-points may change the gradient by up to a quarter, or by 0.04 × 10²¹ V/m² where it is small."]}, "run_times": {"this_property": ["Our DFT code, r²SCAN single point with electric field gradients, 2 runs (19 atoms): 15 s (7×7×7 k-mesh) and 17 s (6×6×6 k-mesh) on 16 vCPUs."]}}